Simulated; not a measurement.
{"film": "amorphous InGaZnO₄ of low density (5.53 g/cm³)", "defect": "one H in an oxygen vacancy", "method": "Plane-wave PAW DFT in VASP 6.6.1, with the potentials In_d, Ga_d_GW, Zn, O and H, at 450 eV, in a periodic amorphous cell of about 72 metal atoms, made self-consistent at the one k-point (¼, ¼, ¼). Each run begins with a rough one in PBEsol, which in a charged cell gives a BRMIX warning, as it starts from neutral atoms. Every run is a single point at a structure that r²SCAN relaxed in our DFT code, in a cell that a learned potential had quenched. A defect's structure is a minimum from a search about one site. It needn't be the lowest there, nor its charge the stable one. The cell has one defect for about 100 O, and a uniform background cancels any charge. Its O are matched to the perfect film's by the least movement, which also names any vacant site, and a distance from the defect is from the nearest of that site and its H. r²SCAN and LAK are meta-GGAs, and HSE06 is a screened hybrid. A hyperfine coupling, as ESR or ENDOR sees it, is between the cell's one unpaired electron and a nucleus, with the atoms at rest, scalar relativity and no spin–orbit coupling. It has an isotropic (Fermi contact) part and a dipolar one, and its principal values include both. The core's polarisation is included for O, and left out for the metals. The nuclear g-factors are 5.586 for ¹H, −0.758 for ¹⁷O, 1.231 for ¹¹⁵In, 1.344 for ⁶⁹Ga and 0.350 for ⁶⁷Zn, from PySCF's table. An atom's spin is that within its own sphere, so the atoms' spins add up to less than one, and H's small sphere holds only about 37% of a neutral H atom's. The spread is the share of the atoms over which the spin lies, by the participation ratio of their spins' sizes. The pattern's standard deviation is that in field of all the ESR lines together, resolved splittings included, from the couplings of all the cell's In, Ga and H, taken as those isotopes, over all directions, at a g of 2 and in a much greater field. It isn't one line's width, and where one nucleus gives most of it, ESR may see separate lines. In, Ga and Zn count as bonded to O within 2.65, 2.35 and 2.5 Å, and to H within 2.45, 2.2 and 2.25, and H to O within 1.3.", "film's_making": "The film is modelled by 8 cubic, periodic and stoichiometric cells of 168 atoms, with no surface and no hydrogen of their own. A learned potential cooled each from a melt, at 10 K/ps from 1,900 to 700 K, in a swollen box that it then released, which left it less dense, with wider voids. r²SCAN relaxed the cells to zero pressure, though a cube keeps a shear stress of about 1 GPa, and aged them: it put a vacancy (neutral, and +2) or a proton at each O, or a hydride beside each metal atom, relaxed, undid that and relaxed again, and kept any form that was over 0.04 eV lower with no O–O or metal–metal bond. A wider search can still find lower ones. A sputtered or ALD film isn't made so, and its structure may differ.", "known_errors": "Such a form is almost never the stable one, and many sites have none. Of about 2,100, 99% lay over the mean of the two neighbouring charges in HSE06, and a neutral H atom by 1.7 to 3.2 eV. In eight small radicals in r²SCAN, each element's largest principal values were on average within 3% of those of PySCF with all electrons. In another, whose spin lies in a p orbital of O, r²SCAN's isotropic part there was 50% too large, and HSE06's 4%. At a Zn with spin in its d shell, the core's term that is left out can exceed the isotropic coupling. In six defects' cells in r²SCAN, four k-points moved the largest isotropic coupling by at most 3%, though in three the gap closed, so a larger cell, which wasn't tried, might not hold the electron so. LAK's and HSE06's values are at r²SCAN's structure, and would differ at their own. No second code has repeated a film.", "lab_check": "Against the largest principal values at ten nuclei, of interstitial Zn in ZnSe, H in CaF₂, muonium in MgO and the radicals ZnH, GaO and InO, HSE06's median miss was 5%, with eight within 30%, which passes our bars of 15% and three quarters. r²SCAN's was 5%, and LAK's 6%. But the only Ga and In among them, in GaO and InO, were 46 and 68% too small in HSE06, 30 and 44% in r²SCAN, and 10 and 12% in LAK. We found no measured coupling of a vacancy, or in a film.", "series": "Hyperfine couplings: single H atoms in oxygen vacancies in amorphous InGaZnO₄ of low density (5.53 g/cm³)", "cell": {"name": "cell 4, site 130", "atoms_with_no_defect": "In24 Ga24 Zn24 O96", "side_Å": 13.16, "film's_density_g/cm³": 5.53}, "charge": "0", "hydrogen_is": "H on metal", "metals_about_the_vacant_site_in_the_perfect_film": "In2GaZn", "atoms_within_4_Å_of_the_defect_or_described_below,_by_their_numbers_in_this_cell,_xyz_in_Å": "the vacant site: -0.08 -0.19 0.16; H 167: 0.00 0.00 0.00; Ga 30: -0.85 1.39 -0.36; In 0: -1.39 -1.65 0.20; In 19: 2.14 0.91 -0.31; O 122: 0.65 2.19 -1.12; Zn 70: 0.79 -2.21 -1.24; O 73: -0.56 -2.03 2.11; O 142: -1.27 2.04 1.30; O 117: 2.23 -0.94 -1.39; O 79: -2.85 -0.27 0.64; O 150: -2.04 1.00 -1.70; O 152: 1.83 1.44 1.75; In 4: -2.17 0.47 2.50; Ga 39: 1.18 -2.56 2.13; O 136: 1.59 -3.10 0.34; Zn 55: 0.34 2.28 2.64; O 106: -0.49 0.84 3.72; O 82: 3.75 -0.18 0.83; O 99: -0.38 -0.54 -3.82; Ga 29: -1.70 0.71 -3.48; O 97: 2.43 -1.37 2.98; Ga 38: 3.06 0.32 2.52; O 92: -2.49 -3.37 -0.20; O 133: -0.06 -3.14 -2.61", "electrons": "one more than O²⁻, OH⁻, H⁻ and H₂ need", "energy_over_the_mean_of_the_two_neighbouring_charges'_forms_in_HSE06_in_dft,_which_is_positive_if_this_form_is_never_the_stable_one_eV": 1.14, "spin's_spread": {"r²SCAN": 0.041, "LAK": 0.039, "HSE06": 0.036}, "atom_with_the_most_spin_in_its_sphere": {"r²SCAN": "In 0", "LAK": "In 0", "HSE06": "In 0"}, "nuclei,_which_are_any_H_and_the_atoms_with_the_most_spin_or_contact_density": [{"nucleus": "¹H of atom 167", "neighbours_(and_how_many_O_each_metal_has)": "Ga at 1.66 Å (3 O), In at 2.17 Å (3 O), In at 2.34 Å (5 O); nearest O at 2.54 and 2.73 Å", "spin_in_s,_p_and_d": {"r²SCAN": "0.025 0.002 0.000", "LAK": "0.023 0.003 0.000", "HSE06": "0.024 0.003 0.000"}, "isotropic_coupling_MHz": {"r²SCAN": 101, "LAK": 90, "HSE06": 94}, "principal_values_MHz": {"r²SCAN": [94, 96, 112], "LAK": [83, 85, 102], "HSE06": [86, 88, 106]}}, {"nucleus": "¹¹⁵In of atom 0", "neighbours": "O at 2.05, 2.08 and 2.11 Å; H at 2.17 Å; nearest metal Zn at 2.68 Å", "from_the_defect_Å": 1.96, "in_the_perfect_film": "O at 2.04, 2.06, 2.15, 2.20, 2.53 and 2.59 Å; nearest metal Zn at 2.98 Å", "moved_from_there_Å": 2.94, "spin_in_s,_p_and_d": {"r²SCAN": "0.132 0.093 0.005", "LAK": "0.140 0.104 0.001", "HSE06": "0.156 0.095 0.007"}, "isotropic_coupling_MHz": {"r²SCAN": 4265, "LAK": 4390, "HSE06": 4448}, "principal_values_MHz": {"r²SCAN": [4166, 4171, 4457], "LAK": [4281, 4287, 4602], "HSE06": [4342, 4347, 4656]}}, {"nucleus": "⁶⁷Zn of atom 70", "neighbours": "O at 1.87, 1.92 and 1.98 Å; nearest metal In at 2.68 Å", "from_the_defect_Å": 2.61, "in_the_perfect_film": "O at 1.89, 1.94, 2.02 and 2.06 Å; nearest metal In at 3.06 Å", "moved_from_there_Å": 0.72, "spin_in_s,_p_and_d": {"r²SCAN": "0.018 0.041 0.023", "LAK": "0.019 0.044 0.022", "HSE06": "0.020 0.043 0.021"}, "isotropic_coupling_MHz": {"r²SCAN": 80, "LAK": 77, "HSE06": 85}, "principal_values_MHz": {"r²SCAN": [68, 73, 100], "LAK": [64, 70, 98], "HSE06": [73, 78, 104]}}, {"nucleus": "¹⁷O of atom 92", "neighbours_(and_how_many_O_each_metal_has)": "Ga at 2.01 Å (4 O), In at 2.08 Å (3 O), In at 2.16 Å (5 O), In at 2.16 Å (5 O)", "from_the_defect_Å": 4.01, "in_the_perfect_film": "Ga at 1.93 Å (4 O), In at 2.15 Å (6 O), In at 2.18 Å (5 O), In at 2.43 Å (6 O)", "moved_from_there_Å": 0.59, "spin_in_s,_p_and_d": {"r²SCAN": "0.007 0.071 0.000", "LAK": "0.007 0.073 0.000", "HSE06": "0.008 0.070 0.000"}, "isotropic_coupling_MHz": {"r²SCAN": -63.7, "LAK": -64.5, "HSE06": -64.6}, "principal_values_MHz": {"r²SCAN": [-49.6, -49.8, -91.7], "LAK": [-51.1, -51.2, -91.2], "HSE06": [-50.2, -50.5, -93.0]}}, {"nucleus": "¹⁷O of atom 133", "neighbours_(and_how_many_O_each_metal_has)": "Zn at 1.87 Å (3 O), Ga at 1.88 Å (4 O), In at 2.01 Å (5 O)", "from_the_defect_Å": 4.05, "in_the_perfect_film": "Ga at 1.87 Å (4 O), Zn at 1.89 Å (4 O), In at 2.01 Å (5 O)", "moved_from_there_Å": 0.8, "spin_in_s,_p_and_d": {"r²SCAN": "0.005 0.065 0.000", "LAK": "0.005 0.067 0.000", "HSE06": "0.005 0.060 0.000"}, "isotropic_coupling_MHz": {"r²SCAN": -41.3, "LAK": -44.7, "HSE06": -39.6}, "principal_values_MHz": {"r²SCAN": [-28.1, -28.5, -67.4], "LAK": [-31.9, -32.5, -69.8], "HSE06": [-27.1, -27.6, -64.2]}}, {"nucleus": "⁶⁹Ga of atom 30", "neighbours": "O at 1.83, 1.84 and 1.86 Å; H at 1.66 Å; nearest metal In at 3.02 Å", "from_the_defect_Å": 1.66, "in_the_perfect_film": "O at 1.83, 1.84, 1.85 and 1.86 Å; nearest metal In at 2.90 Å", "moved_from_there_Å": 0.09, "spin_in_s,_p_and_d": {"r²SCAN": "0.010 0.018 0.005", "LAK": "0.010 0.018 0.004", "HSE06": "0.011 0.019 0.005"}, "isotropic_coupling_MHz": {"r²SCAN": 201, "LAK": 189, "HSE06": 203}, "principal_values_MHz": {"r²SCAN": [187, 188, 228], "LAK": [175, 176, 216], "HSE06": [189, 189, 231]}}, {"nucleus": "¹¹⁵In of atom 19", "neighbours": "O at 2.09, 2.12, 2.13, 2.16 and 2.26 Å; H at 2.34 Å; nearest metal Ga at 3.02 Å", "from_the_defect_Å": 2.34, "in_the_perfect_film": "O at 2.15, 2.15, 2.16, 2.18, 2.23 and 2.32 Å; nearest metal Ga at 2.90 Å", "moved_from_there_Å": 0.26, "spin_in_s,_p_and_d": {"r²SCAN": "0.003 0.002 0.002", "LAK": "0.002 0.002 0.002", "HSE06": "0.002 0.002 0.002"}, "isotropic_coupling_MHz": {"r²SCAN": 78.5, "LAK": 58.0, "HSE06": 65.8}, "principal_values_MHz": {"r²SCAN": [73.8, 74.0, 87.6], "LAK": [53.3, 53.6, 67.1], "HSE06": [60.9, 61.3, 75.3]}}], "ESR_pattern's_standard_deviation_mT": {"whole": {"r²SCAN": 438.0, "LAK": 450.9, "HSE06": 456.9}, "without_the_nucleus_that_adds_most": {"r²SCAN": 13.0, "LAK": 11.2, "HSE06": 11.8}}, "run_times": ["r²SCAN single point with spin, and hyperfine couplings, in VASP (168 atoms): 2,019 s on 16 vCPUs (AMD EPYC).", "LAK single point with spin, and hyperfine couplings, in VASP (168 atoms): 2,119 s on 16 vCPUs (AMD EPYC).", "HSE06 single point with spin, and hyperfine couplings, in VASP (168 atoms): 3,842 s on 32 vCPUs (Intel Xeon)."]}